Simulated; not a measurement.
{"formula": "CaZn2", "space_group": "Imma", "property": "the elastic constants, and the bulk, shear and Young's moduli", "method": {"name": "small strains, starting from the crystal as relaxed in vdW-DF3-opt2", "program": "VASP 6.6.1", "run_in": "vdW-DF3-opt2", "as_run": ["VASP strained the relaxed crystal, in vdW-DF3-opt2."], "in_general": "The cell is strained slightly along each independent direction, its atoms are relaxed, and the elastic constants are read from the stresses, in the ground state's own method and magnetic order. The moduli are Hill's means for a dense polycrystal at 0 K. They say how a perfect crystal gives at first, and nothing of when it yields or breaks. Our DFT code, VASP or ABINIT gives the forces and stresses, and our own scripts fit the constants to them. Outside our DFT code they also relax the atoms, and they correct VASP's stress for its cutoff."}, "notes": ["VASP strained the relaxed crystal, in vdW-DF3-opt2."], "values": {"bulk_modulus_in_GPa": 48, "shear_modulus_in_GPa": 24, "Young's_modulus_in_GPa": 63}, "structure": {"cell": {"a": 4.516, "b": 7.265, "c": 7.487}, "sites": [["Ca", "4e", 0, 0.25, 0.0508], ["Zn", "8h", 0, 0.0607, 0.6638]], "relaxed_in": "vdW-DF3-opt2", "starting_structure": "a calculated one from the Materials Project"}, "notes_on_the_results": {"notes": ["Elastic constants in GPa (atoms relaxed under strains of about 2%, x along a and y in the plane of a and b): C₁₁ = 107, C₁₂ = 17.2, C₁₃ = 37.9, C₂₂ = 84.4, C₂₃ = 31.9, C₃₃ = 71.8, C₄₄ = 22.4, C₅₅ = 30.1, C₆₆ = 16.6.", "A polycrystal, by Hill's mean: bulk modulus 48.3 GPa, shear modulus 24.4 GPa, Young's modulus 62.7 GPa, Poisson's ratio 0.28."]}, "run_times": {"this_calculation": ["The learned potential PET-OMat, finite-difference Hessian to precondition DFT's relaxation, 6 runs (6 atoms): 8 to 11 s each on 4 vCPUs (Intel Xeon), summing to 57 s.", "VASP, vdW-DF3-opt2 relaxation in a fixed cell for the elastic constants, 6 runs (6 atoms, 15×15×15 k-mesh): from 31 min (2 steps) to 57 min (3 steps) on 16 vCPUs (AMD EPYC), summing to 4.1 h.", "Together these used 65 vCPU-hours."]}}